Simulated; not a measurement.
{"formula": "SrMg6Si2", "space_group": "P4/mmm", "property": "relaxed structure and formation energy", "method": {"name": "r²SCAN", "program": "dft", "known_error": "On alloys and other crystals with few anions or none in our tests, it missed measured formation enthalpies by 0.05 eV per atom and volumes by 1.5% on average. Its competing phases and elements may have used any of our builds. Put on one zero, their energies agreed within 0.13 meV per atom in nine of ten, but about one magnetic run in fifty ended in another state."}, "notes": ["A learned potential took the relaxation's first steps, and DFT finished it. No distortion of lower symmetry was looked for, except any that an order of spins or orbitals brings, so the crystal may be unstable against one.", "The hull is built from a list of measured and predicted phases of these elements, in the same method. Most of those were relaxed by a learned potential and then loosely by DFT, which in a few left the potential's cell as it was.", "The states at the Fermi level are averaged over about 0.1 eV.", "A label such as Mg1 counts that element's sites, in the structure's order.", "The formation energy is relative to fcc Sr (ferromagnetic in r²SCAN, unlike the real metal; the moments lower that metal by about 8 meV per Sr atom), hcp Mg and diamond Si.", "Our list of phases has no other structure of this formula, so none was compared."], "structure": {"cell": {"a": 4.445, "c": 10.299}, "sites": [["Sr", "1a", 0, 0, 0], ["Mg", "1b", 0, 0, 0.5], ["Mg", "1d", 0.5, 0.5, 0.5], ["Mg", "4i", 0, 0.5, 0.2757], ["Si", "2h", 0.5, 0.5, 0.1197]], "relaxed_in": "r²SCAN", "before_relaxation": {"source": "a calculated one from the Alexandria database", "space_group": "P4/mmm", "cell": {"a": 4.43, "c": 10.444}, "sites": [["Sr", "1a", 0, 0, 0], ["Mg", "1b", 0, 0, 0.5], ["Mg", "1d", 0.5, 0.5, 0.5], ["Mg", "4i", 0, 0.5, 0.2762], ["Si", "2h", 0.5, 0.5, 0.1166]]}}, "values": {"formation_energy_eV_per_atom": -0.194, "energy_above_hull_meV_per_atom": 35, "cohesive_energy_eV_per_atom": 2.57, "band_gap_eV": 0.0, "states_at_fermi_level_per_eV_per_atom": 0.31, "unenhanced_sommerfeld_coefficient_mJ_per_K2_per_mol_of_atoms": 0.73, "density_g_per_cm3": 2.36, "volume_Å3_per_atom": 22.61, "magnetic_order": "none", "dimensions_of_bonding": 3, "is_polar": false, "nearest_neighbours_Å": {"Si–Si": 2.47, "Mg–Si": 2.74, "Mg–Mg": 3.14, "Sr–Si": 3.38}, "neighbours": {"Sr": "8 Si at 3.38 Å and 8 Mg at 3.61 Å", "Mg1": "12 Mg (4 at 3.14 and 8 at 3.21 Å) [cuboctahedron]", "Mg2": "12 Mg (4 at 3.14 and 8 at 3.21 Å) [cuboctahedron]", "Mg3": "2 Si at 2.74 Å (108° apart), 8 Mg (4 at 3.14 and 4 at 3.21 Å) and 2 Sr at 3.61 Å", "Si": "1 Si at 2.47 Å, 4 Mg at 2.74 Å and 4 Sr at 3.38 Å"}, "lowest_mixture_of_other_formulas": [{"formula": "Sr5Mg19Si12", "space_group": "P-62m", "share_of_atoms": 0.571, "formation_energy_eV_per_atom": -0.321, "structure_is_from": "OQMD"}, {"formula": "Mg", "share_of_atoms": 0.333}, {"formula": "SrMgSi", "space_group": "P4/nmm", "share_of_atoms": 0.095, "formation_energy_eV_per_atom": -0.477, "structure_is_by_analogy": true}], "energy_above_that_mixture_meV_per_atom": 35}, "notes_on_the_results": {"notes": ["The relaxed crystal is itself among the listed phases, one from Alexandria.", "No moments survive from a start with parallel spins."]}, "run_times": {"relaxation_and_ground_state": ["The learned potential PET-MAD, first guess at the structure, which DFT may not use (9 atoms): 16 s on 4 vCPUs (AMD EPYC).", "r²SCAN single point, 4 runs (9 atoms): from 4 s (192 k-points, light settings) to 23 s (75 k-points, spin-polarised) on 4 vCPUs, summing to 46 s.", "r²SCAN relaxation, 2 runs (9 atoms, 5 steps): 12 s (196 k-points) and 29 s (432 k-points) on 4 vCPUs (Intel Xeon).", "r²SCAN single point with band energies (9 atoms, 256 k-points, bands at 115 k-points): 8 s on 16 vCPUs (AMD EPYC).", "Together these used 9.0 vCPU-minutes."]}}